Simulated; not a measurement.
{"formula": "Zr2Fe", "space_group": "I4/mcm", "property": "core-level binding energy in X-ray photoemission", "of": {"line": "Fe 2p3/2"}, "method": {"name": "HSE06 without the valence electrons' spin–orbit coupling, with a core electron lifted to the Fermi level on one atom in a supercell of 24 atoms, and the valence electrons relaxed (ΔSCF)", "program": "dft", "known_error": "In our tests without moments, this calculation in HSE06 put 15 measured lines of elements past Ti too low by 0.4 to 2.8 eV, so only differences between one element's crystals should be set against measurements."}, "notes": ["The spins were started in the crystal's ferromagnetic order. The calculated moment on Fe, if it is real, would split the line into a multiplet. The hole's spin is lined up with it in the cheaper way, and only that one energy is given. Whether the hole leaves its atom in the same spin state isn't checked.", "The energies are the calculation's own, with no measured line to set their scale. In the supercell, the DFT code's search for a lower state of the electrons was off. Satellites, vibrations and surfaces are left out.", "The remaining notes are on the crystal's structure and ground state.", "r²SCAN puts the magnetic metals Cr, Fe and Co too low in energy beside many of their compounds, so one that has been made can seem unstable, most of all where that element is among its competing phases.", "r²SCAN can give a metal moments that are too large, or that the real one lacks, and can choose the wrong order."], "caution": "The crystal's structure or ground state is in some doubt; see the notes after the results.", "structure": {"cell": {"a": 6.626, "c": 5.197}, "sites": [["Zr", "8h", 0.1642, 0.6642, 0], ["Fe", "4a", 0, 0, 0.25]], "relaxed_in": "r²SCAN", "starting_structure": "a measured one from the Crystallography Open Database"}, "values": {"binding_energy_from_the_fermi_level_eV": 705.4, "counted_from": "the Fermi level"}, "ground_state": {"method": "r²SCAN", "program": "dft", "energy_above_hull_meV_per_atom": 112, "magnetic_order": "ferromagnetic"}, "notes_on_the_results": {"notes": ["The same calculation in plain r²SCAN gives 709.45 eV. Part of that difference is the core's own, and alike in all of the element's crystals.", "The remaining notes are on the crystal's structure and ground state.", "Its cell's c ends 7% shorter than in the measured structure from which it began, which is beyond the usual error."]}, "run_times": {"this_property": ["HSE06 single point (6 atoms, 300 k-points, spin-polarised): 66 s on 16 vCPUs (AMD EPYC).", "HSE06 ΔSCF core-level binding energy from a ground state and a core-hole run (24 atoms, 75 k-points, spin-polarised): 80 min on 16 vCPUs (AMD EPYC).", "r²SCAN single point (6 atoms, 300 k-points, spin-polarised): 15 s on 4 vCPUs (AMD EPYC).", "r²SCAN ΔSCF core-level binding energy from a ground state and a core-hole run (24 atoms, 75 k-points, spin-polarised): 2.2 min on 16 vCPUs (AMD EPYC).", "Together these used 22 vCPU-hours."]}}